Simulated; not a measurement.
{"formula": "Sr17Ge6N14", "space_group": "P-1", "property": "spin–orbit splittings at the band edges", "method": {"name": "r²SCAN with spin–orbit coupling", "program": "dft", "known_error": "In our tests on 11 semiconductors with no atom heavier than tellurium, r²SCAN's split-off energies were typically 5% under the measured ones (in Carrier and Wei, arXiv:cond-mat/0403409), while its gaps are usually too narrow, and its spin splittings have had only one test against measurement (Sakano et al., arXiv:1205.3005)."}, "notes": ["The bands, and so the gap, were made self-consistent with spin–orbit coupling, with no atom moved.", "The crystal has an inversion, which with time reversal keeps every level twofold, so no band's spins are split.", "Coordinates of k are in the reciprocal axes of the conventional cell."], "caution": "The crystal's structure or ground state is in some doubt; see the notes after the results.", "values": {"r²SCAN_gap_without_the_coupling_eV": 0.34, "r²SCAN_gap_with_the_coupling_eV": 0.34, "valence_top_at": "zone-boundary point k = (0, 0.5, 0)", "conduction_bottom_at": "Γ", "valence_spin_splitting_meV": 0, "valence_spin_splitting_coefficient_α_eV_Å": 0, "conduction_spin_splitting_meV": 0, "conduction_spin_splitting_coefficient_α_eV_Å": 0}, "structure": {"cell": {"a": 7.583, "b": 9.716, "c": 11.663, "alpha": 103.45, "beta": 95.15, "gamma": 109.78}, "sites": [["Sr", "1a", 0, 0, 0], ["Sr", "2i", 0.0416, 0.6393, 0.901], ["Sr", "2i", 0.0792, 0.7686, 0.3813], ["Sr", "2i", 0.139, 0.9695, 0.7155], ["Sr", "2i", 0.1998, 0.5885, 0.5829], ["Sr", "2i", 0.3415, 0.0875, 0.2496], ["Sr", "2i", 0.3604, 0.7292, 0.1662], ["Sr", "2i", 0.4196, 0.3206, 0.5651], ["Sr", "2i", 0.4638, 0.3999, 0.1312], ["Ge", "1d", 0.5, 0, 0], ["Ge", "1f", 0.5, 0, 0.5], ["Ge", "2i", 0.1729, 0.3175, 0.8716], ["Ge", "2i", 0.2031, 0.3588, 0.331], ["N", "2i", 0.0597, 0.83, 0.162], ["N", "2i", 0.0786, 0.2946, 0.4539], ["N", "2i", 0.1011, 0.2032, 0.1866], ["N", "2i", 0.1565, 0.5369, 0.3207], ["N", "2i", 0.2453, 0.4902, 0.9953], ["N", "2i", 0.3257, 0.2988, 0.7655], ["N", "2i", 0.4667, 0.3815, 0.3536]], "relaxed_in": "r²SCAN", "starting_structure": "a calculated one from the Open Quantum Materials Database"}, "ground_state": {"method": "r²SCAN", "program": "dft", "energy_above_hull_meV_per_atom": 14, "magnetic_order": "none"}, "notes_on_the_results": {"notes": ["Without the coupling, neither edge is a threefold level that lies clear of the other bands, so no split-off energy is given.", "The remaining notes are on the crystal's structure and ground state.", "In r²SCAN, a gap as narrow as this crystal's is often half the real one, or less."]}, "run_times": {"this_property": ["r²SCAN+SOC single point with band energies (37 atoms, 24 k-points, with a search for the band edges over many further k-points): 62 s on 16 vCPUs (Intel Xeon)."]}}